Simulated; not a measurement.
{"formula": "RhIr2Zn8", "space_group": "Immm", "property": "Mössbauer parameters", "of": {"nucleus": "193Ir"}, "method": {"name": "r²SCAN", "program": "dft", "known_error": "These runs use's own PAW data, which differ from the ground state's."}, "notes": ["Spin–orbit coupling is left out, which can move the gradients at and beside Ir. In our tests it moved some heavy elements' by next to nothing, and Bi's in Bi₂Se₃ by over half.", "Where the asymmetry is near 1, the signs and Vzz's axis say little."], "values": {"sites": {"Ir": {"isomer_shift_mm_per_s": 0.03, "quadrupole_splitting_mm_per_s": 3.61, "Vzz_1e21_V_per_m2": 20.4, "asymmetry": 0.99}}}, "structure": {"cell": {"a": 4.125, "b": 6.834, "c": 11.02}, "sites": [["Rh", "2a", 0, 0, 0], ["Ir", "4i", 0, 0, 0.2865], ["Zn", "4h", 0, 0.1846, 0.5], ["Zn", "4j", 0.5, 0, 0.1421], ["Zn", "8l", 0, 0.2994, 0.1446]], "relaxed_in": "r²SCAN", "starting_structure": "a calculated one from the Alexandria database"}, "ground_state": {"method": "r²SCAN", "program": "dft", "energy_above_hull_meV_per_atom": 49, "magnetic_order": "none"}, "notes_on_the_results": {"notes": ["The parameters are for atoms at rest. Velocities are for the γ ray of 73 keV. The splitting has the sign of eQVzz, for the ground level's tabulated quadrupole moment Q of +751 mb (Stone, IAEA, INDC(NDS)-0833, 2021).", "At Ir the asymmetry is so near 1 that the quadrupole splitting and Vzz have no sign.", "By Löwdin's projections in the DFT code, Ir's d orbitals hold 8.69 electrons, and dxy + dx²−y² − (dxz + dyz)/2 − dz² is +0.06, with z along the axis of Vzz. These counts move charge from anions to cations, so they compare only between sites with like neighbours, and to about 0.03 electron. A positive imbalance makes Vzz more positive, but uneven p orbitals, which aren't counted, often outweigh it.", "The isomer shift is against Ir metal, from the density at the nucleus by a straight line that is fitted to the measured shifts of 7 sites. So few sites make the known error itself unsure, and five of them are complex ions, which we calculated in salts of our own choice."]}, "run_times": {"this_property": ["r²SCAN single point with electric field gradients (11 atoms, 1,296 k-points): 52 s on 4 vCPUs (Intel Xeon).", "r²SCAN single point with electric field gradients on a coarser k-mesh as a check (11 atoms, 576 k-points): 85 s on 4 vCPUs (Intel Xeon).", "r²SCAN single point (11 atoms, 576 k-points): 36 s on 4 vCPUs (AMD EPYC).", "Together these used 12 vCPU-minutes."]}}